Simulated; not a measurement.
{"formula": "La3Rh2Zn4", "space_group": "C2/m", "property": "relaxed structure and formation energy", "method": {"name": "r²SCAN", "program": "dft", "known_error": "On alloys and other crystals with few anions or none in our tests, it missed measured formation enthalpies by 0.05 eV per atom and volumes by 1.5% on average. Its competing phases and elements may have used any of our builds. Put on one zero, their energies agreed within 0.13 meV per atom in nine of ten, but about one magnetic run in fifty ended in another state."}, "notes": ["A learned potential took the relaxation's first steps, and DFT finished it. No distortion of lower symmetry was looked for, except any that an order of spins or orbitals brings, so the crystal may be unstable against one.", "The hull is built from a list of measured and predicted phases of these elements, in the same method. Most of those were relaxed by a learned potential and then loosely by DFT, which in a few left the potential's cell as it was.", "In our tests the cohesive energies of 22 transition metals missed by 0.4 eV per atom on average, and a compound carries its elements' errors in proportion.", "The states at the Fermi level are averaged over about 0.1 eV.", "A label such as La1 counts that element's sites, in the structure's order.", "The formation energy is relative to double hcp La, fcc Rh and hcp Zn.", "Our list of phases has no other structure of this formula, so none was compared."], "structure": {"cell": {"a": 11.56, "b": 4.203, "c": 8.763, "beta": 110.65}, "sites": [["La", "2a", 0, 0, 0], ["La", "4i", 0.3142, 0, 0.35], ["Rh", "4i", 0.3869, 0, 0.7315], ["Zn", "4i", 0.0339, 0, 0.3714], ["Zn", "4i", 0.2773, 0, 0.9437]], "relaxed_in": "r²SCAN", "before_relaxation": {"source": "a calculated one from the Alexandria database", "space_group": "C2/m", "cell": {"a": 11.506, "b": 4.287, "c": 8.774, "beta": 111.77}, "sites": [["La", "2a", 0, 0, 0], ["La", "4i", 0.3145, 0, 0.3517], ["Rh", "4i", 0.3895, 0, 0.7315], ["Zn", "4i", 0.0317, 0, 0.3705], ["Zn", "4i", 0.2784, 0, 0.9448]]}}, "values": {"formation_energy_eV_per_atom": -0.563, "energy_above_hull_meV_per_atom": 40, "cohesive_energy_eV_per_atom": 3.74, "band_gap_eV": 0.0, "states_at_fermi_level_per_eV_per_atom": 0.65, "unenhanced_sommerfeld_coefficient_mJ_per_K2_per_mol_of_atoms": 1.53, "density_g_per_cm3": 7.37, "volume_Å3_per_atom": 22.14, "magnetic_order": "none", "dimensions_of_bonding": 3, "is_polar": false, "nearest_neighbours_Å": {"Zn–Zn": 2.5, "Rh–Zn": 2.58, "La–Rh": 3.03}, "neighbours": {"La1": "4 Rh at 3.08 Å, 8 Zn (2 at 3.14, 4 at 3.22 and 2 at 3.41 Å) and 2 La at 3.84 Å", "La2": "3 Rh (2 at 3.03 and 1 at 3.15 Å), 8 Zn at 3.20 to 3.43 Å and 3 La (1 at 3.84 and 2 at 4.04 Å) [1 more Rh at 3.77 Å]", "Rh": "3 Zn (2 at 2.58 and 1 at 2.59 Å) and 5 La (2 at 3.03, 2 at 3.08 and 1 at 3.15 Å)", "Zn1": "2 Rh at 2.58 Å, 1 Zn at 2.63 Å and 6 La at 3.14 to 3.31 Å", "Zn2": "2 Zn at 2.50 Å, 1 Rh at 2.59 Å and 6 La at 3.20 to 3.43 Å"}, "lowest_mixture_of_other_formulas": [{"formula": "LaRhZn", "space_group": "Pnma", "share_of_atoms": 0.667, "formation_energy_eV_per_atom": -0.704, "structure_is_from": "the Materials Project"}, {"formula": "LaZn2", "space_group": "Imma", "share_of_atoms": 0.333, "formation_energy_eV_per_atom": -0.4, "structure_is_from": "the Materials Project"}], "energy_above_that_mixture_meV_per_atom": 40}, "notes_on_the_results": {"notes": ["No lower state came from starting with parallel or opposed spins."]}, "run_times": {"relaxation_and_ground_state": ["The learned potential PET-MAD, first guess at the structure, which DFT may not use (9 atoms): 17 s on 4 vCPUs (AMD EPYC).", "r²SCAN single point, 4 runs (9 atoms): from 7 s (192 k-points, light settings) to 11 s (60 k-points, spin-polarised) on 4 vCPUs (AMD EPYC), summing to 33 s.", "r²SCAN single point, 10 runs: from 7 s (9 atoms, 480 k-points) to 24 s (18 atoms, 100 k-points, spin-polarised, light settings) on 16 vCPUs (AMD EPYC), summing to 2.5 min.", "r²SCAN relaxation (9 atoms, 240 k-points, 5 steps): 16 s on 16 vCPUs (AMD EPYC).", "r²SCAN single point with band energies (9 atoms, 240 k-points, bands at 314 k-points): 16 s on 16 vCPUs (AMD EPYC).", "Together these used 53 vCPU-minutes."]}}